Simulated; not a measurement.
{"formula": "Zn4SeS3", "space_group": "P-43m", "property": "phonon-limited carrier mobility", "of": {"carriers": "holes"}, "method": {"name": "Iterated Boltzmann equation with all phonons and electron–phonon matrix elements in PBEsol at the structure given, dipoles and quadrupoles included, on bands that our own script fitted to HSE06's, with spin–orbit coupling in the bands but not in the permittivities", "program": "ABINIT 10.8.3, and our DFT code for HSE06's bands", "known_error": "It leaves out defects, dopants and two-phonon scattering, and in our tests on ten mobilities it gave 0.7 to 3.2 times the measured value, and typically 1.7 times."}, "notes": ["The mobility is the ordered model's. Order can split the bands' edges, and scattering by disorder is left out, so the disordered alloy's may be several times lower.", "The remaining notes are on the crystal's structure and ground state.", "The gap in r²SCAN is typically 20 to 30% too narrow, by our tests."], "values": {"drift_mobility_300K_cm2_per_V_s": 54, "weighted_mobility_300K_cm2_per_V_s": 74, "diffusion_coefficient_300K_cm2_per_s": 1.4, "momentum_relaxation_time_300K_fs": 25, "acoustic_branches_share_of_resistance_to_nearest_5_percent": 10, "conductivity_mass_300K_in_electron_masses": 0.82, "density_of_states_mass_of_all_valleys_300K_in_electron_masses": 1.2, "effective_density_of_states_300K_1e19_per_cm3": 3.4, "modelled_seebeck_coefficient_at_1e18_per_cm3_300K_microvolt_per_K": 480, "modelled_highest_power_factor_300K_microwatt_per_cm_K2": 8.9, "electronic_permittivity": 5.4, "static_permittivity": 8.6, "highest_phonon_energy_meV": 41}, "structure": {"cell": {"a": 5.459}, "sites": [["Zn", "4e", 0.2563, 0.2563, 0.2563], ["Se", "1a", 0, 0, 0], ["S", "3c", 0, 0.5, 0.5]], "relaxed_in": "r²SCAN", "starting_structure": "an ordered model of a disordered alloy, made by putting other elements into a structure from the Materials Project or the Crystallography Open Database and relaxing it with the learned potential PET-OMat"}, "ground_state": {"method": "r²SCAN", "program": "our DFT code", "energy_above_hull_meV_per_atom": 8, "magnetic_order": "none"}, "notes_on_the_results": {"notes": ["The holes lie in one valley at Γ. The band's next maximum is 0.60 eV further from the gap, in one valley at R. The band nearest the gap holds 90% of the holes, and the next bands hold the rest.", "The permittivities are PBEsol's, with its gap widened by 1.30 eV, as much as HSE06 widens it between PBEsol's edges. 1/ε∞ − 1/ε₀, together with the polar phonons' energy, sets how strongly those of long wavelength scatter. At shorter wavelengths the scattering keeps more of PBEsol's own screening.", "The Seebeck coefficient and the power factor are from a model with these carriers alone, in which the conductivity is a power of the energy, fitted to the Boltzmann equation's solution. The power factor is the highest within the doping that the model covers, at about 4 × 10¹⁹ per cm³. The model leaves out scattering by dopants, screening by their carriers, and phonon drag. In our tests on 19 samples of seven crystals, within the doping that it covers, the model gave 0.3 to 1.4 times the measured Seebeck coefficients, and typically 0.8 times. It gave 1.2 to 6 times four measured power factors. With a third as many wavevectors the power factor is 16% higher.", "With PBEsol's own bands (conductivity mass 0.88 mₑ) and electronic permittivity (6.4), the mobility would be about the same. With a third as many wavevectors for the carriers, the mobility is 7% higher."]}, "run_times": {"this_property": ["ABINIT, PBEsol search for band valleys with its ground state (8 atoms, bands with spin–orbit coupling): 31 min on 32 vCPUs (AMD EPYC).", "ABINIT, PBEsol DFPT electron–phonon coupling with its ground state and iterative Boltzmann mobilities (8 atoms, 3×3×3 q-mesh, k-meshes up to 34×34×34 near the band edge, bands with spin–orbit coupling): 4.3 h on 60 vCPUs (Intel Xeon)."]}}